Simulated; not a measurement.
{"formula": "C20H28Ag2N4O10S2", "space_group": "P-1", "property": "effective masses", "method": {"name": "r²SCAN+rVV10 without spin–orbit coupling or phonons, as the bare bands' conductivity masses, averaged over each edge's carriers at 300 K", "program": "The DFT code and BoltzTraP2 26.3.1", "known_error": "We have no test on bands as narrow as its holes', whose masses depend strongly on the functional, and whose real carriers often hop as small polarons, while in our tests the electrons' masses of 12 semiconductors were 8% off HSE06's."}, "notes": ["A carrier's mass is the harmonic mean over directions.", "The distance to the next band is the least at one k-point, among the states within 0.1 eV of the edge.", "Values are capped at 50 mₑ. A heavier mass is only rough, and the interpolation's noise can make it far too light.", "Coordinates of k are in the reciprocal axes of the conventional cell.", "The remaining notes are on the crystal's structure and ground state.", "r²SCAN+rVV10 puts Cu's and Ag's filled d levels too high, so such a compound's gap is typically 0.6 to 1.1 eV too narrow, and can close."], "values": {"electron_mass_mₑ": 2.8, "electron_masses_by_direction_mₑ": {"at 17° from c": 1.6, "at 19° from the normal to the bc plane": 2.2, "normal to the ac plane": "over 50"}, "electron_density_of_states_mass_mₑ": 3.3, "effective_density_of_conduction_states_at_300_K_per_cm3": 1.5e+20, "conduction_bottom_at": "zone-boundary point k = (0, 0.5, 0)", "distance_to_the_next_conduction_band_eV": 0.04, "hole_mass_mₑ": 3.6, "hole_masses_by_direction_mₑ": {"at 22° from [1−10]": 1.7, "at 17° from [110]": 4.4, "normal to the ab plane": "over 50"}, "hole_density_of_states_mass_mₑ": 4.0, "effective_density_of_valence_states_at_300_K_per_cm3": 2e+20, "valence_top_at": "zone-boundary point k = (0.5, 0.5, 0)", "distance_to_the_next_valence_band_eV": 0.29}, "structure": {"cell": {"a": 5.011, "b": 10.451, "c": 12.546, "alpha": 81.46, "beta": 77.85, "gamma": 80.76}, "sites": [["Ag", "2i", 0.2087, 0.4081, 0.3545], ["C", "2i", -0.006, 0.1664, 0.5728], ["C", "2i", 0.0675, 0.6413, 0.0336], ["C", "2i", 0.1689, 0.5557, 0.1158], ["C", "2i", 0.1618, 0.3528, 0.7491], ["C", "2i", 0.1616, 0.2683, 0.9372], ["C", "2i", 0.2553, 0.0809, 0.5351], ["C", "2i", 0.2788, 0.3533, 0.6289], ["C", "2i", 0.2785, 0.2654, 0.8267], ["C", "2i", 0.3582, 0.0755, 0.4232], ["C", "2i", 0.3993, 0.0048, 0.6114], ["O", "2i", 0.0134, 0.774, 0.7744], ["O", "2i", 0.1984, 0.9578, 0.1189], ["O", "2i", 0.2805, 0.6755, 0.642], ["O", "2i", 0.3518, 0.9189, 0.8981], ["O", "2i", 0.441, 0.7015, 0.7838], ["N", "2i", 0.0576, 0.5582, 0.2221], ["N", "2i", 0.24, 0.7181, 0.7335], ["H", "2i", 0.0874, 0.8581, 0.3398], ["H", "2i", 0.0119, 0.0042, 0.1245], ["H", "2i", 0.1624, 0.8399, 0.4743], ["H", "2i", 0.1663, 0.6372, 0.9485], ["H", "2i", 0.2403, 0.9287, 0.0458], ["H", "2i", 0.2462, 0.2004, 0.9997], ["H", "2i", 0.2461, 0.1327, 0.3629], ["H", "2i", 0.3439, 0.4812, 0.0974], ["H", "2i", 0.3205, 0.0083, 0.6987], ["H", "2i", 0.3559, 0.4461, 0.5955], ["H", "2i", 0.3918, 0.8377, 0.8644], ["H", "2i", 0.4476, 0.2744, 0.6135], ["H", "2i", 0.4583, 0.1961, 0.8013], ["H", "2i", 0.5255, 0.9572, 0.8825], ["S", "2i", 0.0227, 0.3413, 0.5493]], "relaxed_in": "r²SCAN+rVV10", "starting_structure": "a measured one from the Crystallography Open Database"}, "ground_state": {"method": "r²SCAN+rVV10", "program": "dft", "energy_above_hull_meV_per_atom": 299, "magnetic_order": "none"}, "notes_on_the_results": {"notes": ["Electrons, whose edge lies at the zone-boundary point k = (0, 0.5, 0): 1.62 mₑ at 17° from c, 2.25 at 19° from the normal to the bc plane and 130 normal to the ac plane, with a harmonic mean of 2.80. Their density-of-states mass, with all bands and valleys, is 3.25 mₑ. At the edge's own wavevector, the next band lies 0.19 eV higher. Among the states within 0.1 eV of the edge, that vertical distance falls to about 0.04 eV.", "Holes, whose edge lies at the zone-boundary point k = (0.5, 0.5, 0): 1.66 mₑ at 22° from [1−10], 4.39 at 17° from [110] and 500 normal to the ab plane, with a harmonic mean of 3.61. Their density-of-states mass, with all bands and valleys, is 3.99 mₑ. At the edge's own wavevector, the next band lies 0.40 eV lower. Among the states within 0.1 eV of the edge, that vertical distance falls to about 0.29 eV.", "The remaining notes are on the crystal's structure and ground state.", "Its volume ends 7% smaller than in the measured structure from which it began. The calculation leaves out thermal and zero-point expansion."]}, "run_times": {"this_property": ["r²SCAN+rVV10 single point with band energies, 5 runs (66 atoms, 20 k-points): from 24 s (bands at 50 k-points) to 60 s (bands at 320 k-points) on 16 vCPUs (AMD EPYC), summing to 3.9 min.", "BoltzTraP2, band interpolation and Boltzmann transport (66 atoms, 8 bands, 407 irreducible k-points): 6 s on 4 vCPUs (AMD EPYC).", "Together these used 63 vCPU-minutes."]}}